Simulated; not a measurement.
{"kind": "a ferroelectric domain wall in a random alloy", "material": "Hf₀.₉₈₆Si₀.₀₁₄O₂", "phase": "the polar orthorhombic phase (Pca2₁), with its long axis a, its polar and spacer layers of oxygen stacked along b, and its polar axis c. Its non-polar parent is taken as the cubic fluorite", "condition": "on its own relaxed lattice", "wall": "180° wall on (010), with the tetragonal pattern kept and the polar layers in register", "domains": "B is A under the operation (−a,b,−c) about a cation's site of the cubic fluorite. The tetragonal pattern is the oxygen columns' alternating shift along a.", "route": "As the wall moves, each oxygen stays within its own tetrahedron of cations.", "method": "Plane-wave PAW DFT at 0 K, with no applied field and no zero-point energy, in the DFT code, whose builds are named with the runs below. The main method is r²SCAN+rVV10, on whose forces the structures were relaxed. The periodic cell has 216 sites and two walls, and is 45 Å long. It holds one random arrangement (number 1), with the guests spread evenly over the planes, and its lattice is the single domain's, relaxed in the host's shape. The wall's energy is the mean of four walls, from two cells in which the domains have changed places, so that the alloy's local preference for either domain cancels. One wall was then put at four places, 5.0 Å apart, which climbing elastic bands join. The learned potential PET-MAD proposed starts and steps. It relaxed 6 shaken copies of each single domain, 11 of each place of the wall and several starting paths for each band, and DFT tried the lowest. A copy of a single domain in which a row had reversed wasn't counted, though in a rich alloy one can be lower. The values in r²SCAN, PBEsol, LDA and HSE06 are single points on the main method's structures, stretched as each one's lattice of the pure host is, which tend to agree better than separate relaxations would. At this wall the LDA can favour the form halfway through a step, where it usually has no point. So its barriers, which count from a band's ends, can lie far under its highest climbs, as they did by 21 to 69% in three alloys that are rich in Zr. In a rich alloy the pure host's stretch leaves the other methods under stress. The DFT code's energies are on a shifted 2×2×1 k-mesh, at a cutoff of 540 eV (510 in HSE06). Its search for lower electronic states was on for each of those points, which were closed shells, without spin.", "numerical_checks": "One arrangement in a small cell is only a sample. Along one series of AlScN the wall's energy strayed from a smooth trend by up to about 20%. Barriers hold only for the cell that is named, since in AlN eight lone defects' effects on one changed by 100% of their mean size, on average, in a cell of twice the area.", "series": ["The 180° wall on (010), with the tetragonal pattern kept and the polar layers in register, moving so that each oxygen stays within its own tetrahedron of cations, in HfO₂ alloyed with Si, in arrangement 1, changing the share of its Hf that is replaced", "The 180° wall on (010), with the tetragonal pattern kept and the polar layers in register, moving so that each oxygen stays within its own tetrahedron of cations, in HfO₂ with about 2% of its Hf replaced, in arrangement 1, changing the guests"], "lab_check": "No measured wall energy, barrier or binding energy was found for HfO₂ or ZrO₂, so these values are unchecked. Of the first twelve 180° walls calculated in Hf₀.₅Zr₀.₅O₂, the main method's lowest is the one that is locally Pbca, which is the one that has been imaged (PMC8814215). That is a weak test, since earlier calculations agree. A preprint's line scans find more La at two of HfO₂'s walls than in the domains (arXiv:2603.15041), and our mark, set beforehand, was that La paired with a vacancy binds by over 0.05 eV at more than half of the walls. It does so at four of the six that were calculated, one of them by only 0.07 eV, and the other two give no binding, since the vacancy hops. That too is weak, as it tests only a sign, and our rule for telling a hop was settled after those runs.", "doubts": ["Some of these results are doubtful; see the notes after them."], "wall_energy_mJ_per_m2": {"r²SCAN+rVV10": 334, "r²SCAN": 305, "PBEsol": 321, "LDA": 359, "HSE06": 293}, "agreement": "The methods agree on the sign of the wall's energy, and span 18% of the largest value.", "frame": "The wall lies in the xy plane, with the domain A above it and B below, and a step moves it upwards, so that B grows. From the non-polar parent, A's cations are shifted against its anions towards +x, and B's towards −x, and at a 90° wall both towards +z as well. A row is a line of atoms along x.", "steps": [{"band": 1, "cations_beside_the_oxygens_that_move": {"Hf": 8}, "barrier_upwards_and_downwards_eV": {"r²SCAN+rVV10": [0.203, 0.338], "r²SCAN": [0.218, 0.341], "PBEsol": [0.181, 0.309], "LDA": [0.145, 0.29], "HSE06": [0.193, 0.31]}}, {"band": 2, "cations_beside_the_oxygens_that_move": {"Hf": 7, "Si": 1}, "top_over_its_first_and_last_end_eV": {"r²SCAN+rVV10": [0.085, 0.494], "r²SCAN": [0.071, 0.487], "PBEsol": [0.042, 0.49], "LDA": [0.057, 0.506], "HSE06": [0.059, 0.484]}, "highest_climb_between_its_images_upwards_and_downwards_eV": {"r²SCAN+rVV10": [0.36, 0.75]}}], "in_r²SCAN+rVV10": {"lattice_Å": {"a": 5.228, "b": 5.009, "c": 5.043}, "shift_between_the_domains_as_a_share_of_the_pure_host's": 0.991, "wall's_area_in_the_cell_Å2": 52.7, "pure_host's_wall_energy_mJ_per_m2": 420, "bonds_and_charges": {"about": "An ion's neighbours are the counter-ions within 1.27 times the mean of its three shortest bonds.", "in_a_single_domain": {"O": {"least_and_most_Bader_charge": [-1.53, -1.31]}, "Hf": {"ions_by_number_of_neighbours": {"7": 71}, "shortest_mean_longest_bond_Å": [1.987, 2.144, 2.423], "least_and_most_Bader_charge": [2.72, 2.74]}, "Si": {"ions_by_number_of_neighbours": {"5": 1}, "shortest_mean_longest_bond_Å": [1.683, 1.781, 1.896], "least_and_most_Bader_charge": [3.28, 3.28]}}, "within_2.9_Å_of_the_walls": {"O": {"least_and_most_Bader_charge": [-1.53, -1.34]}, "Hf": {"ions_by_number_of_neighbours": {"7": 16}, "shortest_mean_longest_bond_Å": [2.012, 2.163, 2.519], "least_and_most_Bader_charge": [2.73, 2.75]}}}}, "gap_on_the_k-mesh,_which_misses_Γ,_in_a_single_domain_and_with_the_walls_eV": {"r²SCAN+rVV10": [4.93, 4.87], "HSE06": [6.06, 6.02]}, "structure_in_r²SCAN+rVV10": {"about": "The atoms within 2.9 Å of the plane where the domains were joined, in Å.", "cell": [[5.043, 5.228, 0.0], [-5.043, 5.228, 0.0], [0.313, -0.009, 45.254]], "atoms": ["O 1.649 1.870 -2.795", "O -0.906 6.003 -2.758", "O 1.739 4.489 -2.195", "O 4.239 3.327 -2.139", "O 1.622 7.068 -2.783", "O -0.871 0.743 -2.801", "O -3.366 4.503 -2.205", "O -0.815 3.350 -2.218", "Hf -0.050 -0.096 -1.146", "Hf 2.508 2.684 -1.155", "Hf 0.036 5.139 -1.205", "Hf -2.564 2.736 -1.193", "O 1.195 1.141 -0.010", "O -1.361 6.732 0.156", "O 1.172 3.679 0.034", "O 3.667 4.174 0.146", "O 1.188 6.390 0.014", "O -1.333 1.495 -0.035", "O -3.879 3.694 0.054", "O -1.355 4.204 -0.011", "Hf -0.211 2.733 1.194", "Hf -2.636 5.203 1.252", "Hf -0.167 7.981 1.323", "Hf 2.311 5.186 1.312", "O 0.837 1.932 2.751", "O 0.550 4.575 2.196", "O 3.079 3.341 2.495", "O 0.894 7.095 2.791", "O -1.599 0.829 2.760", "O -4.377 4.540 2.226", "O -1.865 3.441 2.230"]}, "notes_on_the_results": {"doubts": ["As those two cells relaxed, 1 of their 36 rows moved by over a third of a reversal, so the walls aren't all flat.", "Band 2 passes a form that lies at least 256 meV below both its ends (34% of its height), which the values leave out.", "From 1 of its four places the wall slid to another, or rows away from it reversed, so no mean barrier is given."]}, "run_times": ["r²SCAN+rVV10 relaxation of the unit cell, with starts or steps proposed by the learned potential PET-MAD, and its Berry phases (12 atoms): 73 s on 8 vCPUs (AMD EPYC).", "r²SCAN+rVV10 relaxations and elastic bands of a clean wall in the DFT code, with starts or steps proposed by the learned potential PET-MAD (108 atoms): 2,751 s on 8 vCPUs (AMD EPYC).", "r²SCAN+rVV10 single points, with a search for lower electronic states (108 atoms): 905 s on 8 vCPUs (AMD EPYC).", "r²SCAN+rVV10 relaxations of the alloy's two single domains, in the DFT code, with starts or steps proposed by the learned potential PET-MAD (216 atoms): 724 s on 16 vCPUs (AMD EPYC).", "r²SCAN+rVV10 relaxations of the alloy with the wall at one place, in the DFT code, with starts or steps proposed by the learned potential PET-MAD, 5 runs (216 atoms): 288 to 470 s each on 16 vCPUs (AMD EPYC).", "r²SCAN+rVV10 elastic bands of one step of the wall, in the DFT code, with starts or steps proposed by the learned potential PET-MAD, 2 runs (216 atoms): 2,260 to 3,703 s each on 16 vCPUs (AMD EPYC, Intel Xeon).", "r²SCAN+rVV10 single points, with a search for lower electronic states (216 atoms): 3,676 s on 16 vCPUs (AMD EPYC).", "r²SCAN relaxation of the unit cell, with starts or steps proposed by the learned potential PET-MAD, and its Berry phases (12 atoms): 61 s on 8 vCPUs (AMD EPYC).", "r²SCAN single points, with a search for lower electronic states (216 atoms): 2,747 s on 16 vCPUs (AMD EPYC).", "PBEsol relaxation of the unit cell, with starts or steps proposed by the learned potential PET-MAD, and its Berry phases (12 atoms): 63 s on 8 vCPUs (AMD EPYC).", "PBEsol single points, with a search for lower electronic states (216 atoms): 762 s on 16 vCPUs (AMD EPYC).", "LDA relaxation of the unit cell, with starts or steps proposed by the learned potential PET-MAD, and its Berry phases (12 atoms): 55 s on 8 vCPUs (AMD EPYC).", "LDA single points, with a search for lower electronic states (216 atoms): 692 s on 16 vCPUs (AMD EPYC).", "HSE06 relaxation of the unit cell, with starts or steps proposed by the learned potential PET-MAD (12 atoms): 63 s on 8 vCPUs (AMD EPYC).", "HSE06 single points, with a search for lower electronic states (216 atoms): 270 s on one H200."]}